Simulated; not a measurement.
{"formula": "Fe2MnAl", "space_group": "P4/mmm", "property": "relaxed structure and formation energy", "method": {"name": "r²SCAN", "program": "dft", "known_error": "On magnetic metals in our tests, it missed measured formation enthalpies by 0.08 eV per atom and volumes by 2% on average. Its competing phases and elements may have used any of our builds. Put on one zero, their energies agreed within 0.13 meV per atom in nine of ten, but about one magnetic run in fifty ended in another state."}, "notes": ["A learned potential took the relaxation's first steps, and DFT finished it. No distortion of lower symmetry was looked for, except any that an order of spins or orbitals brings, so the crystal may be unstable against one.", "The hull is built from a list of measured and predicted phases of these elements, in the same method. Most of those were relaxed by a learned potential and then loosely by DFT, which in a few left the potential's cell as it was.", "In our tests the cohesive energies of 22 transition metals missed by 0.4 eV per atom on average, and a compound carries its elements' errors in proportion.", "The states at the Fermi level are averaged over about 0.1 eV.", "r²SCAN puts the magnetic metals Cr, Fe and Co too low in energy beside many of their compounds, so one that has been made can seem unstable, most of all where that element is among its competing phases. In our tests, the formation energies of CoSb, Co₂P, Zr₂Co, HfCo₂, FeGe, FeSi and Cr₃Si lay about 0.1 to 0.2 eV per atom above measured ones, but those of Pt's alloys with Cr or Fe (CrPt₃, FePt, FePt₃ and Fe₃Pt) lay about as far below.", "r²SCAN can give a metal moments that are too large, or that the real one lacks, and can choose the wrong order."], "caution": "Some of these results are doubtful; see the notes after them.", "structure": {"cell": {"a": 3.583, "c": 3.929}, "sites": [["Fe", "2e", 0, 0.5, 0.5], ["Mn", "1a", 0, 0, 0], ["Al", "1c", 0.5, 0.5, 0]], "relaxed_in": "r²SCAN", "before_relaxation": {"source": "a calculated one from the Open Quantum Materials Database", "space_group": "P4/mmm", "cell": {"a": 3.978, "c": 2.854}, "sites": [["Fe", "2e", 0, 0.5, 0.5], ["Mn", "1a", 0, 0, 0], ["Al", "1c", 0.5, 0.5, 0]]}}, "values": {"formation_energy_eV_per_atom": -0.15, "energy_above_hull_meV_per_atom": 37, "cohesive_energy_eV_per_atom": 4.19, "band_gap_eV": 0.0, "states_at_fermi_level_per_eV_per_atom": 0.59, "unenhanced_sommerfeld_coefficient_mJ_per_K2_per_mol_of_atoms": 1.39, "density_g_per_cm3": 6.37, "volume_Å3_per_atom": 12.61, "magnetic_order": "ferromagnetic", "kind_of_order_is_decided_in_this_method": true, "net_moment_μB_per_formula_unit": 8.03, "dimensions_of_bonding": 3, "is_polar": false, "nearest_neighbours_Å": {"Fe–Fe": 2.53, "Mn–Al": 2.53}, "neighbours": {"Fe": "4 Fe at 2.53 Å, 4 Mn at 2.66 Å and 4 Al at 2.66 Å [cuboctahedron]", "Mn": "4 Al at 2.53 Å and 8 Fe at 2.66 Å [cuboctahedron]", "Al": "4 Mn at 2.53 Å and 8 Fe at 2.66 Å [cuboctahedron]"}, "shortest_distances_of_other_pairs_Å": {"Mn–Mn": 3.58, "Al–Al": 3.58}, "lowest_mixture_of_other_formulas": [{"formula": "Fe3Al", "space_group": "R-3m", "share_of_atoms": 0.667, "formation_energy_eV_per_atom": -0.188, "structure_is_from": "our own calculations"}, {"formula": "Mn3Al", "space_group": "I4/mmm", "share_of_atoms": 0.333, "formation_energy_eV_per_atom": -0.186, "structure_is_from": "our own calculations"}], "energy_above_that_mixture_meV_per_atom": 37}, "measured": ["Measured on Fe2MnAl (L21): saturation moment per atom 0.395 μB (spontaneous magnetisation at 4.2 or 5 K).", "Measured on MnFe2Al (Fm-3m): saturation moment per atom 0.3425 μB (2 K, spontaneous magnetization)."], "notes_on_the_results": {"notes": ["The crystal's relaxation moved far from the starting structure.", "The formation energy is relative to ferromagnetic bcc Fe, antiferromagnetic δ-Mn (lower in r²SCAN than its usual form) and fcc Al.", "Another structure of this formula, one from the Materials Project in space group F-43m, lies 23 meV per atom below the crystal. That structure has a formation energy of −0.173 eV per atom and 12.6 Å³ per atom, and is listed with 4 atoms in its primitive cell. On its own mesh of k-points, that structure's gap is zero in r²SCAN.", "Another structure of this formula, one from the Materials Project in space group I4/mmm, lies 48 meV per atom above the crystal."]}, "run_times": {"relaxation_and_ground_state": ["The learned potential PET-OMat, first guess at the structure, which DFT may not use (4 atoms): 8 s on 4 vCPUs (AMD EPYC).", "r²SCAN single point, 15 runs (spin-polarised): from 6 s (4 atoms, 180 k-points) to 18 s (8 atoms, 432 k-points, light settings) on 4 vCPUs (AMD EPYC), summing to 2.9 min.", "r²SCAN single point, 2 runs (8 atoms, spin-polarised): 7 s (432 k-points, light settings) and 14 s (2,028 k-points) on 16 vCPUs (AMD EPYC).", "r²SCAN relaxation, 2 runs (4 atoms, spin-polarised): 14 s (720 k-points, 4 steps) and 28 s (784 k-points, 14 steps) on 4 vCPUs (AMD EPYC).", "r²SCAN relaxation, 4 runs (spin-polarised): from 6 s (4 atoms, 720 k-points, 3 steps) to 15 s (4 atoms, 720 k-points, 8 steps) on 16 vCPUs (AMD EPYC), summing to 43 s.", "r²SCAN single point with band energies (4 atoms, 4,056 k-points, bands at 370 k-points, spin-polarised): 11 s on 16 vCPUs (AMD EPYC).", "Together these used 35 vCPU-minutes."]}}